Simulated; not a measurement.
{"formula": "CsKCuBr4", "space_group": "P2_1/m", "property": "magnetic ground state among collinear orders", "method": {"name": "r²SCAN+rVV10", "program": "dft", "known_error": "On insulators without a U in our tests, it told rightly whether a magnet has a net moment or is an antiferromagnet in 124 of 135, missed measured ordered moments by 0.4 μB on average, and gave an order to 9 of 22 that really have none. Its competing phases and elements may have used any of our builds. Put on one zero, their energies agreed within 0.13 meV per atom in nine of ten, but about one magnetic run in fifty ended in another state."}, "notes": ["The moments are spins alone, and a site's is that within a sphere whose radius is about 0.4 of its atom's shortest bond.", "A label such as Br1 counts that element's sites, in the structure's order.", "Without a U, the gap in r²SCAN+rVV10 of a compound with moments on an open d shell can be several times too narrow."], "caution": "Some of these results are doubtful; see the notes after them.", "structure": {"cell": {"a": 6.323, "b": 7.668, "c": 9.715, "beta": 100.76}, "sites": [["Cs", "2e", 0.2335, 0.25, 0.4132], ["K", "2e", 0.6628, 0.25, 0.9557], ["Cu", "2e", 0.1219, 0.25, 0.7929], ["Br", "2e", 0.1853, 0.25, 0.0418], ["Br", "2e", 0.7906, 0.25, 0.6331], ["Br", "4f", 0.282, 0.5181, 0.7461]], "relaxed_in": "r²SCAN+rVV10", "starting_structure": "a calculated one from the Alexandria database"}, "values": {"magnetic_order": "antiferromagnetic", "kind_of_order_is_decided_in_this_method": false, "net_moment_μB_per_formula_unit": 0.0, "site_moments_μB": {"Cu": [0.51, -0.51], "Br1": [0.07, -0.07], "Br2": [0.07, -0.07], "Br3": [0.07, -0.07]}, "list_of_orders": [{"order": "the ground state's order (spins opposed in all of the Cu–Cu pairs at 5.97 Å, all at 6.32 Å and none at 6.80 Å)", "energy_meV_per_magnetic_atom": -1.0}, {"order": "spins opposed in all of the Cu–Cu pairs at 5.97 Å, all at 6.32 Å and all at 6.80 Å", "energy_meV_per_magnetic_atom": -0.8}, {"order": "spins opposed in half of the Cu–Cu pairs at 5.97 Å, none at 6.32 Å and half at 6.80 Å", "energy_meV_per_magnetic_atom": -0.8}, {"order": "spins opposed in half of the Cu–Cu pairs at 5.97 Å, all at 6.32 Å and half at 6.80 Å", "energy_meV_per_magnetic_atom": -0.8}, {"order": "parallel spins", "energy_meV_per_magnetic_atom": 0}]}, "ground_state": {"method": "r²SCAN+rVV10", "program": "dft", "energy_above_hull_meV_per_atom": 30}, "notes_on_the_results": {"notes": ["By their coarse meshes of k-points, the list's energies can be several meV off.", "The magnetic order is undecided, since the lowest states are too close to rank with confidence. One of them has a net moment of 1.0 μB per formula unit, and the values are for another. Spins are opposed in all of the Cu–Cu pairs at 5.97 Å and in all at 6.32 Å. The spins form (1 0 −1) layers 1.9 to 3.8 Å apart, two up and two down.", "This is the lowest state found from 16 collinear starts. The list's distances and energies, per Cu, are from rougher runs with fewer k-points, on the structure relaxed from parallel spins. With the full k-points, and relaxed only where that promised a gain, this state lies 1.0 meV per Cu below parallel spins. Relaxing this order promised next to no gain, so its structure is the one to which the parallel start relaxed. The gap depends on the order: in r²SCAN+rVV10 and on the same k-points, another state, with a net moment of 1.0 μB per formula unit, has a gap that is 0.10 eV narrower. The list leaves out further states, from −0.5 up."]}}